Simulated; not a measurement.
{"formula": "Ti2Fe3Sn", "space_group": "P6_3/mmc", "property": "Bader charges", "method": {"name": "r²SCAN, with Bader's analysis of the density", "program": "our DFT code", "known_error": "In our tests on over 100 crystals, our DFT code's and VASP's mean charges of an element differed by 0.01 e in the median, and by about 0.3 e at most, in perchlorates, where our DFT code's match a calculation with all the electrons."}, "notes": ["A Bader charge is not an oxidation state: in a salt it's usually smaller, and in an alloy it also counts how the atoms share the space.", "Our own script averages the atoms' charges, and gives any maximum of the density on a bond between two like atoms of a non-metal or metalloid to those atoms.", "Electrons between the atoms, as in an electride, count as an atom's unless the density has a maximum there.", "The values leave out spin–orbit coupling.", "The remaining notes are on the crystal's structure and ground state.", "r²SCAN puts the magnetic metals Cr, Fe and Co too low in energy beside many of their compounds, so one that has been made can seem unstable, most of all where that element is among its competing phases.", "r²SCAN can give a metal moments that are too large, or that the real one lacks, and can choose the wrong order."], "values": {"mean_charges_e": {"Ti": 1.22, "Fe": -0.52, "Sn": -0.88}, "mean_basin_volumes_Å3": {"Ti": 11.8, "Fe": 15.0, "Sn": 21.1}}, "structure": {"cell": {"a": 4.953, "c": 8.426}, "sites": [["Ti", "4f", "1/3", "2/3", 0.0696], ["Fe", "6h", 0.8246, 0.6492, 0.25], ["Sn", "2a", 0, 0, 0]], "relaxed_in": "r²SCAN", "starting_structure": "a guess, made by putting other elements into a known structure and scaling its cell"}, "ground_state": {"method": "r²SCAN", "program": "our DFT code", "energy_above_hull_meV_per_atom": 55, "magnetic_order": "ferrimagnetic"}, "run_times": {"this_property": ["Our DFT code, r²SCAN single point with Bader charges (12 atoms, 600 k-points, spin-polarised): 31 s on 16 vCPUs (AMD EPYC)."]}}